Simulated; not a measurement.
{"formula": "HgCdTe2", "space_group": "P3m1", "property": "point defect", "of": {"defect": "Cd vacancy"}, "method": {"name": "HSE06 supercell at one k-point, with the atoms held where r²SCAN+rVV10 left them after a search in PBEsol, and corrected for its size", "program": "VASP 6.6.1, with our DFT code for the band gap and the permittivities, and pydefect 0.10.1 for the correction", "known_error": "This sort of defect wasn't checked systematically, but donors' levels deeper than 0.1 eV were 0.3 eV from measured ones on average, and anion vacancies' 0.5 eV."}, "notes": ["Only the nearest neighbours are listed, so longer bonds may be left out.", "The remaining notes are on the crystal's structure and ground state.", "With spin–orbit coupling a gap in r²SCAN+rVV10 is usually too narrow, so it needn't be nearer the real one than the gap without."], "caution": "Some of these results are doubtful; see the notes after them.", "values": {"host_band_gap_eV": 0.61, "stable_charges": [2, -2], "further_charges_may_be_stable": true, "transition_levels": [{"charges": "+2/-2", "above_valence_band_eV": 0.26, "below_conduction_band_eV": 0.35}]}, "structure": {"cell": {"a": 4.606, "c": 7.556}, "sites": [["Hg", "1a", 0, 0, 0], ["Cd", "1b", "1/3", "2/3", 0.4985], ["Te", "1a", 0, 0, 0.3747], ["Te", "1b", "1/3", "2/3", 0.8731]], "relaxed_in": "r²SCAN+rVV10", "starting_structure": "a calculated one from the Open Quantum Materials Database"}, "ground_state": {"method": "r²SCAN+rVV10", "program": "our DFT code", "energy_above_hull_meV_per_atom": 9, "magnetic_order": "none"}, "notes_on_the_results": {"notes": ["Charges from +4 to −2 were calculated, in a supercell of 48 atoms whose images lie 11.9 Å apart. There, at one mean-value k-point, away from Γ, VASP relaxed 32 defect structures with PBEsol, and then, with r²SCAN+rVV10, the best at each charge that the defect held. A relaxation stops, often at its first step in the second functional, once it is predicted to gain under 4 meV more in the first or 8 meV in the second, and that gain is counted. One that runs out of steps may have up to 50 meV left. The size correction (after Kumagai and Oba) uses a static permittivity of 14.0 to 14.4 by axis, from our DFT code's perturbation theory with r²SCAN. That functional gives this crystal a direct gap of only 0.24 eV, so the permittivity is a rough one, from a coarse k-mesh that avoids the points of high symmetry.", "VASP then ran HSE06 on five of the defect's structures and on the perfect cell, with the atoms held. Those are the states that were stable in r²SCAN or might become so, and the hybrid hasn't tested any other charge. The valence-band top is the perfect cell's highest level, moved by r²SCAN's step from its k-point to the true top, and the gap of 0.6 eV is HSE06's by our DFT code. Spin–orbit coupling is left out, and may narrow that gap by up to a few tenths of an eV.", "As the Fermi level rises through the gap, the defect's charge goes from +2 to −2. (+2/−2) lies 0.26 eV above the valence-band top and 0.35 eV below the conduction-band bottom. It takes more than one electron at once (negative U), and there the charge +1 lies 0.34 eV higher by a hydrogen-like estimate, 0 lies 0.02 eV higher and −1 lies 0.03 eV higher.", "Counting from the valence-band top, the study from r²SCAN+rVV10's energies, in the same gap, has (+2/−1) at 0.12 eV; (−1/−2) shallow, about 0.17 eV from the valence-band top by a hydrogen-like model.", "At a charge of −2, its 4 nearest Te (at first 2.82 Å away) move about 0.3 Å inwards. At a charge of +2, one Te atom nearby moves 2.4 Å, and then has 2 Te at 2.80 Å.", "At a charge of 0 or above, the vacancy's holes can bond the anions around it in many ways. So further starting structures brought those anions together, or moved one towards the empty site. The most promising new structures, if any, were also relaxed in r²SCAN+rVV10, and count where it finds them clearly lower. A still lower one isn't ruled out. That near the valence-band top, and at so high a charge, (+2/−2) may not lie in the gap at all, given the error of the correction for the cell's size.", "Another form of this crystal is 5 meV per atom lower, so this one may be unstable to a distortion that this supercell can't hold.", "The remaining notes are on the crystal's structure and ground state.", "In r²SCAN+rVV10, a gap as narrow as this crystal's is often half the real one, or less."]}, "run_times": {"this_property": ["Our DFT code, r²SCAN single point, 2 runs (4 atoms): 4 s (75 k-points) and 8 s (320 k-points) on 4 vCPUs (AMD EPYC).", "Our DFT code, r²SCAN single point with band energies, 4 runs (4 atoms, 196 k-points): from 7 s (bands at 7 k-points) to 11 s (bands at 117 k-points) on 4 vCPUs (AMD EPYC), summing to 35 s.", "Our DFT code, HSE06 single point (4 atoms, 144 k-points): 26 s on 16 vCPUs (AMD EPYC).", "Our DFT code, HSE06 single point with band energies (4 atoms, 144 k-points, bands at 4 k-points): 45 s on 16 vCPUs (AMD EPYC).", "Our DFT code, r²SCAN DFPT permittivity and Born charges with their ground state (4 atoms, 75 k-points): 2.5 min on 4 vCPUs (AMD EPYC).", "Our DFT code, r²SCAN DFPT Γ-point phonons with their ground state (4 atoms, 75 k-points): 6.7 min on 4 vCPUs (AMD EPYC).", "pydefect, finite-size charge corrections, 31 runs: 2 to 3 s each on 4 vCPUs, summing to 87 s.", "Its runs, timed or not, include those on the perfect crystal, and the semilocal search for the defect's structures."]}}